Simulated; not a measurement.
{"title": "F* + H* → HF(g), at two top atoms that face each other across a trough (Ge–F and Sn–H) on otherwise H-covered Ge(110)", "sort": "recombinative desorption", "process": "epitaxy on Ge from the vapour, or its doping, pretreatment or contamination", "equation": "F* + H* → HF(g)", "surface": "H-covered Ge(110): unreconstructed. Each dangling bond bears H, except at the reacting site. The site is two top atoms that face each other across a trough (Ge and Sn), of which the first bears F and the second H. In the equation, * marks a group on the surface.", "series": [{"series": "recombinative desorption, as the reaction changes (crystal: Ge; face: (110); cover of the other sites: H; site: two top atoms that face each other across a trough; site's atoms: Ge and Sn)", "what_changes": "the reaction", "here": "F* + H* → HF(g), at two top atoms that face each other across a trough (Ge–F and Sn–H)"}, {"series": "recombinative desorption, as the site's atoms change (reaction: F* + H* → HF(g); crystal: Ge; face: (110); cover of the other sites: H; site: two top atoms that face each other across a trough)", "what_changes": "the site's atoms", "here": "at two top atoms that face each other across a trough (Ge–F and Sn–H)"}, {"series": "recombinative desorption, as the site changes (reaction: F* + H* → HF(g); crystal: Ge; face: (110); cover of the other sites: H; site's atoms: Ge and Sn)", "what_changes": "the site", "here": "at two top atoms that face each other across a trough (Ge–F and Sn–H)"}], "method": {"slab": "The slab has 5 atomic layers, and was built at the bulk's r²SCAN+rVV10 lattice constants. Its lowest layer is held, as is the underside's ending of H. The top's reconstruction and cover were chosen, and weren't tested against others. For this record DFT relaxed all but the 24 held atoms of the slab's 84 (SnGe₅₉H₂₃F), in a periodic cell of 12.00 by 11.31 Å at 90° (1.36 nm²) that is 25 Å high.", "dft": "Plane-wave PAW DFT in our DFT code, with a cutoff of 570 eV (around which the plane waves fade out), a 2×2 mesh of k-points shifted from Γ by 0.5 and 0.5 of a step, Gaussian smearing of 0.02 eV and a dipole correction. Each gas is one molecule in a box, at the same cutoff. Structures were converged on r²SCAN+rVV10's own forces, to 0.03 eV/Å unless a doubt says otherwise, by our optimiser, in which a learned potential only chooses the next point. Each energy is then a single point with a search for lower electronic states, magnetic ones included. The values in HSE06-D3(BJ), rev-vdW-DF2 and RPBE are such single points on r²SCAN+rVV10's structures, and not those methods' own minima or saddles. RPBE has no dispersion term, so can put a state that dispersion binds, as it does a large adsorbed molecule, far too high.", "search": "Paths were searched with the potential PET-MAD (PET-MAD-S 1.6, learned from r²SCAN without spin), with D3(BJ) added. From 1 choice of reacting atoms it relaxed 95 poses with the bonds half made, tried to climb from 1 of them to saddles, and drove the bonds from 10 other starts, and found 11 paths, repeats included. One of the lowest paths was then tried in DFT. Each saddle has a negative curvature in DFT, and was followed down on both sides. A lower path, or another reaction altogether, may exist.", "clusters": "A value “on a cluster” is the slab's in HSE06-D3(BJ), plus the named method's less HSE06-D3(BJ)'s on H17FGe7Sn, which is cut from each structure around the reacting atoms, with H on its 12 cut bonds. A gas is its own cluster. Those runs are our DFT code's, all-electron and scalar-relativistic, with the functionals in x2c-TZVPPall with added diffuse functions, and with no counterpoise correction. Whatever the cluster leaves out, such as most of a molecule's binding by dispersion, stays the hybrid's. As a test of the cut, the change from r²SCAN+rVV10 to HSE06-D3(BJ) in the barrier differs by 0.04 eV between cluster and slab, or 3% of that value.", "zero_point_terms": "They are harmonic, from the vibrations of 14 atoms at and around the reacting bonds, with all the others held. Each is for r²SCAN+rVV10's own states, and needn't suit a method whose value is between others."}, "known_errors": ["This sort of step missed our check against measurements. Against 6 measured barriers to the desorption of H₂ from Si, Ge and diamond, and of HCl and HBr from Ge, with zero-point terms added and the lowest of our mechanisms for each, r²SCAN+rVV10 was off by 0.33 eV on average (15% of their mean size), and too high in 4. On the same structures the error was 0.34 eV (15%) in HSE06-D3(BJ), 0.43 eV (19%) in rev-vdW-DF2, 0.49 eV (21%) in RPBE. Of 8 differences over 0.3 eV between those cases, r²SCAN+rVV10 had the right sign in 8, and was off by 0.63 eV (39%) on average. Most of the references rest on desorption peaks with an assumed prefactor, and are uncertain by about 15%. The largest misses, on diamond, are each for one mechanism. ", "In 94 random steps of this kind, a second search with two to four times the tries found a path more than 0.1 eV lower, or one with no barrier, in 6, where barriers averaged 1.0 eV. Six slower ones hadn't ended, and neither search can find a mechanism that wasn't among its routes.", "On our structures, mostly of non-metals, VASP's single points repeated 133 of r²SCAN+rVV10's barriers to 0.008 eV on average (1% of their mean size), and 159 reaction energies to 0.012 eV (1%). A finer k-mesh moved such values by under 0.01 eV on average (under 1%), and by 0.17 eV at most.", "Energies are electronic ones, extrapolated to no smearing, with no zero-point, thermal or entropy terms and no spin–orbit coupling. They hold for this slab and coverage, and the slab's size wasn't varied for this case."], "reacting_bonds": {"site_and_mechanism": "the two groups join and leave", "bonds_to_form": ["F83–H84"], "bonds_to_break": ["Sn10–H84"], "bonds_free_to_break_or_stay": ["Ge8–F83"]}, "outcome": "One saddle was found on the path. The path's largest rise is from the surface before the step to the products apart.", "values": [{"quantity": "barrier", "definition": "The energy of the saddle less that of the surface before the step.", "eV": {"r²SCAN+rVV10": 1.18, "HSE06-D3(BJ)": 1.24, "rev-vdW-DF2": 0.93, "RPBE": 1.0, "ωB97M-V on a cluster": 1.4}, "agreement": "The slab's 3 methods with dispersion span 0.31 eV, or 26% of r²SCAN+rVV10's value.", "zero_point_term_to_add_eV": {"r²SCAN+rVV10": -0.06}}, {"quantity": "reverse barrier", "definition": "The energy of the saddle less that of the path's end.", "eV": {"r²SCAN+rVV10": 0.02, "HSE06-D3(BJ)": 0.09, "rev-vdW-DF2": 0.05, "RPBE": 0.07, "ωB97M-V on a cluster": 0.09}, "agreement": "The slab's 3 methods with dispersion span 0.07 eV.", "zero_point_term_to_add_eV": {"r²SCAN+rVV10": -0.08}}, {"quantity": "largest rise", "definition": "Each method's own largest rise from one state to a later one, between the reactants and the products, among the states that it calculated. In r²SCAN+rVV10 it's from the surface before the step to the products apart.", "eV": {"r²SCAN+rVV10": 1.77, "HSE06-D3(BJ)": 1.69, "rev-vdW-DF2": 1.31, "RPBE": 1.1, "ωB97M-V on a cluster": 2.16}, "agreement": "The slab's 3 methods with dispersion span 0.46 eV, or 26% of r²SCAN+rVV10's value.", "zero_point_term_to_add_eV": {"r²SCAN+rVV10": 0.01}}, {"quantity": "reaction energy", "definition": "The energy of the products apart less that of the surface before the step. It's negative where the step releases energy. The surface after is the lowest of 3 relaxed forms.", "eV": {"r²SCAN+rVV10": 1.77, "HSE06-D3(BJ)": 1.69, "rev-vdW-DF2": 1.31, "RPBE": 1.1, "ωB97M-V on a cluster": 2.16}, "agreement": "The slab's 3 methods with dispersion agree on the sign, and span 0.46 eV, or 26% of r²SCAN+rVV10's value. RPBE, without dispersion, has the same sign as r²SCAN+rVV10.", "zero_point_term_to_add_eV": {"r²SCAN+rVV10": 0.01}}, {"quantity": "reaction energy before anything leaves", "definition": "The energy of the path's end less that of the surface before the step.", "eV": {"r²SCAN+rVV10": 1.16, "HSE06-D3(BJ)": 1.15, "rev-vdW-DF2": 0.88, "RPBE": 0.94, "ωB97M-V on a cluster": 1.31}, "agreement": "The slab's 3 methods with dispersion agree on the sign, and span 0.28 eV, or 24% of r²SCAN+rVV10's value. RPBE, without dispersion, has the same sign as r²SCAN+rVV10.", "zero_point_term_to_add_eV": {"r²SCAN+rVV10": 0.02}}, {"quantity": "desorption energy of what leaves", "definition": "The energy of the products apart less that of the path's end. It includes the surface's relaxation afterwards, and no barrier to it was searched for.", "eV": {"r²SCAN+rVV10": 0.6, "HSE06-D3(BJ)": 0.54, "rev-vdW-DF2": 0.43, "RPBE": 0.16, "ωB97M-V on a cluster": 0.85}, "agreement": "The slab's 3 methods with dispersion agree on the sign, and span 0.17 eV, or 28% of r²SCAN+rVV10's value. RPBE, without dispersion, has the same sign as r²SCAN+rVV10.", "zero_point_term_to_add_eV": {"r²SCAN+rVV10": -0.02}}], "rate_constants": {"about": "log₁₀ of rates in s⁻¹ over one saddle at one site, by harmonic transition-state theory. Each takes its method's energies, and r²SCAN+rVV10's quantum vibrations of the atoms that the zero-point terms cover, with those under 50 cm⁻¹ raised to that. The spread is that of the methods with dispersion. It isn't the whole error, since tunnelling, other paths, anharmonic motion and the other atoms' entropy are left out. None is given where a barrier is too low for the theory, or from a molecule that the method binds by under 3kT. They haven't been checked against measurements, and aren't rates of growth or etching.", "tables": [{"of": "From the surface before the step over the saddle. The products lie above this saddle, so the whole step can be far slower.", "rates": [{"celsius": 300, "log10_per_second": {"r²SCAN+rVV10": 2.8, "HSE06-D3(BJ)": 2.3, "rev-vdW-DF2": 5.0, "RPBE": 4.3, "ωB97M-V on a cluster": 0.8}, "spread_in_decades": 4.2}, {"celsius": 400, "log10_per_second": {"r²SCAN+rVV10": 4.3, "HSE06-D3(BJ)": 3.9, "rev-vdW-DF2": 6.2, "RPBE": 5.6, "ωB97M-V on a cluster": 2.6}, "spread_in_decades": 3.6}, {"celsius": 500, "log10_per_second": {"r²SCAN+rVV10": 5.4, "HSE06-D3(BJ)": 5.0, "rev-vdW-DF2": 7.0, "RPBE": 6.5, "ωB97M-V on a cluster": 3.9}, "spread_in_decades": 3.1}]}]}, "states": {"about": "All of these are r²SCAN+rVV10's, unless a key names another method. An atom's number is its place in the cell, and a bonded neighbour is any atom within about 1.3 times the sum of the covalent radii, which at a saddle can be a mere contact. Energies count from the surface before the step, with any arriving gas far away. An imaginary wavenumber is from DFT's curvature along a direction that the optimiser's model gave, so its size is a lower limit. Stiff vibrations are the harmonic ones above 1300 cm⁻¹, of the atoms around the reacting bonds alone. Bader's charges are left out where their basins were doubtful, and on a slab with covalent bonds between like atoms, where their signs can mislead. Löwdin's are on another scale, and are too positive by the electrons that their orbitals miss, as their mean shows. A slab's gap and edges are those of the whole thin slab at its k-points, surface states and underside included, so they aren't the material's own. Those points omit Γ, so they can overstate even the slab's gap, and serve only to compare states. Where a molecule has no bound empty level, its LUMO is a state of its box. The dipole is the whole cell's, and is positive where its positive end is on top.", "in_order": [{"state": "the surface before the step", "is": "a minimum", "energy_eV": 0.0, "lengths_Å": {"F83–H84": 3.01, "Sn10–H84": 1.72, "Ge8–F83": 1.77}, "stiff_vibrations_per_cm": [1873, 2042, 2044, 2048, 2055], "bonded_neighbours_Å": {"Ge8": "F83 1.77, Ge20 2.43, Ge5 2.43, Ge4 2.44", "Sn10": "H84 1.72, Ge2 2.59, Ge1 2.59, Ge22 2.62", "F83": "Ge8 1.77", "H84": "Sn10 1.72"}, "loewdin_charges_e": {"Ge8": 0.58, "Sn10": 0.36, "F83": -0.49, "H84": -0.06, "mean of all atoms": 0.03}, "gap_eV": {"r²SCAN+rVV10": 2.12, "HSE06-D3(BJ)": 2.48}, "band_edges_from_the_vacuum_eV": {"r²SCAN+rVV10": {"highest_filled": -5.16, "lowest_empty": -3.04}, "HSE06-D3(BJ)": {"highest_filled": -5.33, "lowest_empty": -2.85}}, "dipole_e_Å": -0.15}, {"state": "the path's start", "is": "a minimum", "energy_eV": 0.0, "lengths_Å": {"F83–H84": 3.01, "Sn10–H84": 1.72, "Ge8–F83": 1.77}}, {"state": "the saddle", "is": "a saddle", "energy_eV": 1.18, "lengths_Å": {"F83–H84": 1.12, "Sn10–H84": 2.09, "Ge8–F83": 2.05}, "angles_deg": {"Sn10–H84–F83": 163, "Ge8–F83–H84": 123}, "imaginary_wavenumber_per_cm": 325, "stiff_vibrations_per_cm": [2021, 2023, 2051, 2056], "bonded_neighbours_Å": {"Ge8": "F83 2.05, Ge20 2.42, Ge4 2.43, Ge5 2.45", "Sn10": "H84 2.09, Ge2 2.62, Ge22 2.64, Ge1 2.65", "F83": "H84 1.12, Ge8 2.05", "H84": "F83 1.12, Sn10 2.09"}, "loewdin_charges_e": {"Ge8": 0.4, "Sn10": 0.06, "F83": -0.4, "H84": 0.28, "mean of all atoms": 0.03}, "gap_eV": {"r²SCAN+rVV10": 1.59, "HSE06-D3(BJ)": 1.95}, "dipole_e_Å": -0.04}, {"state": "the path's end", "is": "a minimum", "energy_eV": 1.16, "lengths_Å": {"F83–H84": 1.01, "Sn10–H84": 2.29, "Ge8–F83": 2.2}, "stiff_vibrations_per_cm": [2015, 2017, 2053, 2058, 2306], "bonded_neighbours_Å": {"Ge8": "F83 2.20, Ge20 2.42, Ge4 2.42, Ge5 2.43", "Sn10": "Ge2 2.63, Ge1 2.65, Ge22 2.66", "F83": "H84 1.01, Ge8 2.20", "H84": "F83 1.01"}, "loewdin_charges_e": {"Ge8": 0.35, "Sn10": 0.0, "F83": -0.39, "H84": 0.38, "mean of all atoms": 0.03}, "gap_eV": {"r²SCAN+rVV10": 1.4, "HSE06-D3(BJ)": 1.76}, "dipole_e_Å": -0.05}, {"state": "the surface after the step", "is": "a minimum", "stiff_vibrations_per_cm": [2004, 2007, 2055, 2059], "bonded_neighbours_Å": {"Ge8": "Ge20 2.40, Ge4 2.41, Ge5 2.41", "Sn10": "Ge2 2.66, Ge1 2.67, Ge22 2.69"}, "loewdin_charges_e": {"Ge8": 0.17, "Sn10": 0.06, "mean of all atoms": 0.03}, "gap_eV": {"r²SCAN+rVV10": 0.58, "HSE06-D3(BJ)": 0.85}, "band_edges_from_the_vacuum_eV": {"r²SCAN+rVV10": {"highest_filled": -4.98, "lowest_empty": -4.4}, "HSE06-D3(BJ)": {"highest_filled": -5.1, "lowest_empty": -4.25}}, "dipole_e_Å": -0.1}, {"state": "the leaving gas", "is": "a molecule of HF", "lengths_Å": {"F83–H84": 0.92}, "stiff_vibrations_per_cm": [4092], "bonded_neighbours_Å": {"F83": "H84 0.92", "H84": "F83 0.92"}, "loewdin_charges_e": {"F83": -0.46, "H84": 0.53, "mean of all atoms": 0.04}, "homo_lumo_gap_eV": {"r²SCAN+rVV10": 9.74, "HSE06-D3(BJ)": 10.74}}]}, "structures": {"about": "Positions in Å of the reacting groups and the atoms that hold them, with the vacuum along +z. The slab is periodic in its plane, so two bonded atoms may be printed a cell apart. The minima and saddles are r²SCAN+rVV10's.", "the path's start": "Ge1 -0.11 11.39 15.25; Ge2 4.11 11.38 15.26; Ge4 1.98 4.25 15.21; Ge5 6.03 4.25 15.20; Ge8 4.01 5.60 15.12; Sn10 2.00 9.90 15.42; Ge20 4.01 7.08 13.18; Ge22 1.99 8.46 13.23; F83 4.01 6.69 16.51; H84 1.97 8.89 16.81", "the saddle": "Ge1 0.02 11.24 15.32; Ge2 4.04 11.33 15.26; Ge4 1.93 4.24 15.18; Ge5 6.00 4.32 15.23; Ge8 3.93 5.61 14.99; Sn10 2.08 9.62 15.65; Ge20 3.97 7.14 13.11; Ge22 1.98 8.55 13.24; F83 3.59 6.95 16.51; H84 2.95 7.87 16.39", "the path's end": "Ge1 0.02 11.26 15.31; Ge2 4.01 11.32 15.26; Ge4 1.93 4.23 15.17; Ge5 6.02 4.29 15.21; Ge8 3.95 5.54 14.92; Sn10 2.06 9.61 15.72; Ge20 3.97 7.15 13.12; Ge22 1.98 8.56 13.28; F83 3.67 6.91 16.62; H84 3.08 7.72 16.49"}, "run_times": ["relaxations with the learned potential PET-MAD and D3(BJ) (84 atoms): 20 s on 8 vCPUs (AMD EPYC).", "search for the step's paths with the learned potential PET-MAD and D3(BJ) (84 atoms): 455 s on 16 vCPUs (AMD EPYC).", "r²SCAN+rVV10 relaxation in our DFT code, with the learned potential PET-MAD choosing the steps, 6 runs (82 to 84 atoms): 68 to 324 s each on 16 vCPUs (AMD EPYC, Intel Xeon).", "r²SCAN+rVV10 single point in our DFT code, with a search for lower electronic states, 9 runs (82 to 84 atoms): 194 to 1,010 s each on 16 vCPUs (AMD EPYC, AMD EPYC 9755, Intel Xeon, Intel Xeon 6975P-C).", "r²SCAN+rVV10 search for saddles and their ends in our DFT code, with the learned potential PET-MAD choosing the steps (84 atoms): 1,476 s on 16 vCPUs (Intel Xeon).", "r²SCAN+rVV10 relaxation of a molecule in our DFT code, with the learned potential PET-MAD choosing the steps (2 atoms): 18 s on 8 vCPUs (AMD EPYC).", "r²SCAN+rVV10 single point of a molecule in our DFT code, with a search for lower electronic states (2 atoms): 21 s on 8 vCPUs (AMD EPYC 9755).", "rev-vdW-DF2 single point of a molecule in our DFT code, with a search for lower electronic states (2 atoms): 17 s on 8 vCPUs (Intel Xeon).", "RPBE single point of a molecule in our DFT code, with a search for lower electronic states (2 atoms): 6 s on 8 vCPUs (AMD EPYC 9755).", "HSE06-D3(BJ) single point of a molecule in our DFT code, with a search for lower electronic states (2 atoms): 14 s on 8 vCPUs (AMD EPYC 9755).", "rev-vdW-DF2 single point in our DFT code, with a search for lower electronic states (84 atoms): 98 s on 16 vCPUs (AMD EPYC).", "RPBE single point in our DFT code, with a search for lower electronic states (84 atoms): 113 s on 16 vCPUs (Intel Xeon).", "HSE06-D3(BJ) single point in our DFT code, with a search for lower electronic states (84 atoms): 28 s on one H100.", "rev-vdW-DF2 single points on 3 structures in our DFT code, with a search for lower electronic states (84 atoms): 1,098 s on 16 vCPUs (Intel Xeon).", "RPBE single points on 3 structures in our DFT code, with a search for lower electronic states (84 atoms): 1,087 s on 16 vCPUs (Intel Xeon).", "HSE06-D3(BJ) single points on 3 structures in our DFT code, with a search for lower electronic states (84 atoms): 75 s on one H100.", "r²SCAN+rVV10 force constants by finite differences in our DFT code, 4 runs (82 to 84 atoms): 1,779 to 3,026 s each on 16 vCPUs (Intel Xeon).", "r²SCAN+rVV10 force constants by finite differences in our DFT code (2 atoms): 40 s on 8 vCPUs (AMD EPYC 9755).", "single points of a molecule or a capped cluster in HSE06-D3(BJ), ωB97M-V, r²SCAN+rVV10, in a triple-zeta basis, in our DFT code, 5 runs (2 to 26 atoms): 3 to 45 s each on 8 vCPUs (AMD EPYC)."]}